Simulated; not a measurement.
{"formula": "W2RuB2", "space_group": "P4/mnc", "property": "orbital make-up of the electronic states", "method": {"name": "r²SCAN, with Löwdin's projections of the states", "program": "our DFT code", "known_error": "In our tests on 61 crystals, our DFT code and VASP agreed within 0.05 eV on a centre and 1 point on a share nine times in ten, but another choice of orbitals often changes a share by 10 to 60% of itself, and typically moves a centre by 0.1 eV, or by 0.3 for an early metal's d and 0.7 for a metal's p."}, "notes": ["Our DFT code projects the states on free atoms' orbitals, made orthogonal by Löwdin's method, and our own script averages over energy, so counts and shares are approximate.", "A shell's centre is the mean energy of the middle 80% of its filled states, over all its element's atoms, and its marks are the means around their 10% and 90% points. Its count includes its share of the bonds, so a formally empty shell has one too.", "Energies are from the Fermi level, and states are counted down to −12 eV, or −17 for W 5d and B 2p. A shell may have gaps between its marks, so its centre is a mean and needn't be a level. Weight in a distant band can pull a mark far out, and the centre too.", "Densities of states are of both spins, and are converged to about 5%, except beside narrow peaks and in dips. Those at the Fermi level are averaged over about 0.1 eV, so beside a steep edge they take in its tail.", "The rest of the states lies in shells that aren't named, such as most elements' outer s, or in no orbital, as between the atoms. Most metals' empty p shells aren't projected on, so their neighbours' counts and shares take in part of that weight.", "These states are calculated without spin–orbit coupling, which would split W 5d."], "caution": "The crystal's structure or ground state is in some doubt; see the notes after the results.", "values": {"filled_shells": {"W 5d": {"electrons_per_atom": 4.8, "centre_eV": -3.89, "lower_mark_eV": -7.8, "upper_mark_eV": -0.7}, "Ru 4d": {"electrons_per_atom": 7.1, "centre_eV": -3.57, "lower_mark_eV": -6.5, "upper_mark_eV": -0.8}, "B 2p": {"electrons_per_atom": 2.6, "centre_eV": -5.15, "lower_mark_eV": -8.8, "upper_mark_eV": -2.3}}, "states_at_the_fermi_level_per_eV_per_atom": 0.27, "mean_states_per_eV_per_atom_in_ranges_from_the_fermi_level": {"−1.5 to 0 eV": 0.5, "−0.3 to 0 eV": 0.53, "0 to 0.3 eV": 0.17, "0 to 1.5 eV": 0.5}, "shares_at_the_fermi_level_percent": {"W 5d": 55, "Ru 4d": 33, "B 2p": 7, "the rest": 4}, "states_at_the_fermi_level_per_eV_per_atom_of_its_element": {"W 5d": 0.37, "Ru 4d": 0.45, "B 2p": 0.049}}, "structure": {"cell": {"a": 5.864, "c": 6.427}, "sites": [["W", "8h", 0.1572, 0.3081, 0], ["Ru", "4e", 0, 0, 0.2895], ["B", "8g", 0.1128, 0.6128, 0.25]], "relaxed_in": "r²SCAN", "starting_structure": "a calculated one from the Open Quantum Materials Database"}, "ground_state": {"method": "r²SCAN", "program": "our DFT code", "energy_above_hull_meV_per_atom": 5, "magnetic_order": "none"}, "notes_on_the_results": {"notes": ["Within 1.5 eV of the Fermi level the density of states, per eV and atom and averaged over about 0.1 eV, is highest (0.86) at +1.10 eV. Within 1.5 eV of the Fermi level it is lowest (0.16) at +0.15 eV.", "The remaining notes are on the crystal's structure and ground state.", "The crystal lies 5 meV per atom above another structure of this formula, one built by analogy with a form of Mo₂RuB₂, in space group Pnnm."]}, "run_times": {"this_property": ["Our DFT code, r²SCAN single point with density of states (20 atoms, 6×6×6 k-mesh, 1,210-point k-mesh for the density of states): 32 s on 16 vCPUs (Intel Xeon)."]}}